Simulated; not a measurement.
{"formula": "SrWO4", "space_group": "I4_1/a", "property": "relaxed structure and ground state", "method": {"name": "rVV10", "program": "VASP 6.6.1", "in_general": "The crystal is relaxed with density functional theory in VASP, a plane-wave PAW code, using rVV10, a nonlocal van der Waals functional, with spin. DFT starts from a learned potential's guess (PET-MAD or PET-OMat) where that lies near the starting structure, and from the starting structure too where the guess goes far. A few collinear magnetic orders are tried wherever a moment survives, and the relaxation keeps the starting symmetry unless such an order lowers it. All this is at 0 K, for perfectly ordered crystals, without zero-point energy, spin–orbit coupling or a Hubbard U. VASP gives the energies, forces and stresses, and our own optimiser moves the atoms and the cell, with the stress corrected for the finite cutoff."}, "structure": {"origin_choice": 2, "cell": {"a": 5.465, "c": 12.017}, "sites": [["Sr", "4a", 0, 0.25, 0.125], ["W", "4b", 0, 0.25, 0.625], ["O", "16f", 0.1428, 0.0131, 0.7082]], "relaxed_in": "rVV10", "starting_structure": "a calculated one from the Materials Project", "before_relaxation": {"space_group": "I4_1/a", "origin_choice": 2, "cell": {"a": 5.44, "c": 11.94}, "sites": [["Sr", "4a", 0, 0.25, 0.125], ["W", "4b", 0, 0.25, 0.625], ["O", "16f", 0.1422, 0.0144, 0.708]]}}, "values": {"volume_Å3_per_atom": 14.96, "density_g_per_cm3": 6.21, "formation_energy_eV_per_atom": -2.879, "band_gap_eV": 4.28, "least_direct_gap_eV": 4.28, "magnetic_order": "none"}, "notes_on_the_results": {"notes": ["Relaxed SrWO₄: space group I4_1/a, 12 atoms in the primitive cell, 14.96 Å³ per atom, 6.21 g/cm³", "Neighbours: Sr has 8 O (4 at 2.59 and 4 at 2.62 Å) [SrO₈ triangular dodecahedron]. W has 4 O at 1.81 Å [WO₄ tetrahedron]. O has 1 W at 1.81 Å and 2 Sr at 2.59 and 2.62 Å. The shortest Sr–W distance is 3.86 Å.", "Formation energy: −2.879 eV per atom, from fcc Sr (space group Fm-3m), bcc W (space group Im-3m) and O₂ molecules.", "Magnetism: no moments survive from a start with parallel spins.", "Band gap (rVV10): 4.28 eV, direct, at Γ."]}, "run_times": {"this_calculation": ["VASP, rVV10 single point, 2 runs (12 atoms): 73 s (32 k-points, spin-polarised, light settings) and 86 s (128 k-points) on 16 vCPUs (AMD EPYC).", "The learned potential PET-OMat, finite-difference Hessian to precondition DFT's relaxation (12 atoms): 9 s on 4 vCPUs (AMD EPYC).", "VASP, rVV10 relaxation (12 atoms, 32 k-points, 4 steps): 2.4 min on 16 vCPUs (AMD EPYC).", "VASP, rVV10 single point with band energies (12 atoms, 75 k-points, bands at 52 k-points): 7.0 min on 16 vCPUs (Intel Xeon).", "Together these used 3.2 vCPU-hours."]}}